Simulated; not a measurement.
{"formula": "ZnHf6N3", "space_group": "P2_1/m", "property": "orbital make-up of the electronic states", "method": {"name": "r²SCAN, with Löwdin's projections of the states", "program": "our DFT code", "known_error": "In our tests on 61 crystals, our DFT code and VASP agreed within 0.05 eV on a centre and 1 point on a share nine times in ten, but another choice of orbitals often changes a share by 10 to 60% of itself, and typically moves a centre by 0.1 eV, or by 0.3 for an early metal's d and 0.7 for a metal's p."}, "notes": ["Our DFT code projects the states on free atoms' orbitals, made orthogonal by Löwdin's method, and our own script averages over energy, so counts and shares are approximate.", "A shell's centre is the mean energy of the middle 80% of its filled states, over all its element's atoms, and its marks are the means around their 10% and 90% points. Its count includes its share of the bonds, so a formally empty shell has one too.", "What a shell has below the lowest energy that is counted, as in the 2s bands of N, O and F, is left out, so its count can be short.", "In our tests against measurement (in arXiv:1505.05245 and arXiv:2007.11150), r²SCAN put the d states of Zn and Cd 1.6 to 3.2 eV too high.", "Energies are from the Fermi level, and states are counted down to −12 eV, or −17 for Zn 3d. A shell may have gaps between its marks, so its centre is a mean and needn't be a level. Weight in a distant band can pull a mark far out, and the centre too.", "Densities of states are of both spins, and are converged to about 5%, except beside narrow peaks and in dips. Those at the Fermi level are averaged over about 0.1 eV, so beside a steep edge they take in its tail.", "The rest of the states lies in shells that aren't named, such as most elements' outer s, or in no orbital, as between the atoms. Most metals' empty p shells aren't projected on, so their neighbours' counts and shares take in part of that weight.", "These states are calculated without spin–orbit coupling, which would split Hf 5d."], "structure": {"cell": {"a": 9.966, "b": 3.19, "c": 10.099, "beta": 108.32}, "sites": [["Zn", "2e", 0.1117, 0.25, 0.365], ["Hf", "2e", 0.0438, 0.25, 0.8737], ["Hf", "2e", 0.2592, 0.25, 0.169], ["Hf", "2e", 0.4487, 0.25, 0.7355], ["Hf", "2e", 0.6406, 0.25, 0.5472], ["Hf", "2e", 0.6536, 0.25, 0.0507], ["Hf", "2e", 0.8432, 0.25, 0.3615], ["N", "2e", 0.2358, 0.25, 0.7861], ["N", "2e", 0.4507, 0.25, 0.3584], ["N", "2e", 0.858, 0.25, 0.9767]], "relaxed_in": "r²SCAN", "starting_structure": "a calculated one from the Alexandria database"}, "values": {"filled_shells": {"Zn 3d": {"electrons_per_atom": 9.9, "centre_eV": -7.42, "lower_mark_eV": -7.6, "upper_mark_eV": -7.2}, "Hf 5d": {"electrons_per_atom": 2.8, "centre_eV": -2.64, "lower_mark_eV": -6.3, "upper_mark_eV": -0.5}, "N 2p": {"electrons_per_atom": 4.1, "centre_eV": -5.43, "lower_mark_eV": -6.8, "upper_mark_eV": -3.7}}, "states_at_the_fermi_level_per_eV_per_atom": 0.44, "mean_states_per_eV_per_atom_in_ranges_from_the_fermi_level": {"−1.5 to 0 eV": 0.53, "−0.3 to 0 eV": 0.38, "0 to 0.3 eV": 0.46, "0 to 1.5 eV": 0.43}, "shares_at_the_fermi_level_percent": {"Hf 5d": 80, "N 2p": 6, "the rest": 13}, "states_at_the_fermi_level_per_eV_per_atom_of_its_element": {"Zn 3d": 0.021, "Hf 5d": 0.59, "N 2p": 0.088}}, "ground_state": {"method": "r²SCAN", "program": "our DFT code", "energy_above_hull_meV_per_atom": 93, "magnetic_order": "none"}, "notes_on_the_results": {"notes": ["Within 1.5 eV of the Fermi level the density of states, per eV and atom and averaged over about 0.1 eV, is highest (0.70) at −1.25 eV. It stays above half of that from −2.58 to +0.88 eV, which reaches beyond those 1.5 eV. Within 1.5 eV of the Fermi level it is lowest (0.29) at +1.05 eV."]}, "run_times": {"this_property": ["Our DFT code, r²SCAN single point with density of states (20 atoms, 176 k-points, 1,029-point k-mesh for the density of states): 2.1 min on 16 vCPUs (AMD EPYC)."]}}